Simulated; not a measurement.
{"material": "amorphous SiO₂/largely crystalline HfO₂ with an oxide layer of 50% Be and 50% Ce", "family": "dipole layers between amorphous silica and largely crystalline hafnia", "design": {"dopant": "Be", "codopant": "Ce", "share": 50}, "added_cations_1e14_per_cm2": {"Be": 3.63, "Ce": 3.63}, "method": "Learned potentials made this structure. NEP89 quenched the two films, and PET-MAD relaxed them, and then, with every mass set to 25 u, melted the middle of the stack at 5000 K, held it at 3200 K for 4.5 ps, cooled it to 1400 K in 9 ps and then to 100 K, and relaxed it. r²SCAN at 500 eV (PAW, Γ point, dipole correction) then relaxed it for up to 12 steps, towards 0.12 eV/Å. Atoms tagged 0 stayed where the potentials put them, and those tagged 2 moved as one body. The undoped stacks' and crystalline oxides' values were calculated beforehand in the DFT code, with the same PAW files. A threshold shift is the vacuum step of a blank, which is the same stack with a layer of HfO₂, less this stack's.", "check_against_measurements": "This method missed its check: for six elements, differences between mean shifts were 0.32 V off, where 0.25 was allowed and predicting no change gives 0.44. That supports a large change's direction, and not its size. The other quantities are unchecked. No measured shift was compared for Be. No measured shift was compared for Ce.", "limits": "There is no silicon channel, gate metal or fixed charge, and the layer was put at the interface by hand. The potentials have no explicit long-range electrostatics. PET-MAD's energies favour large dipoles more than r²SCAN's do, so it probably exaggerates differences between layers. The slab's free faces can set its gap. The melt's height is fixed by an assumed volume for each oxide, which the added thickness mostly repeats.", "note": "This is one small glass. Its step scatters from glass to glass by 0.6 to 1.2 V, depending on the layer, so only the mean of many is a prediction. A state's shares are as the DFT code divides it among the atoms, and another division would give other shares.", "zero_of_the_shifts": "The blank only adds HfO₂ to HfO₂, which should shift nothing, yet its vacuum step lies 0.26 ± 0.05 V from that of the stack with no layer, for an unknown cause. So the zero of these shifts is unsure by about that much, and those from the blank were mostly more negative than the measured ones.", "threshold_shift_of_all_cells_V": {"mean": -0.338, "standard_error": 0.061, "cells": 125, "mean_from_the_stack_with_no_layer": -0.088}, "r2SCAN": {"vacuum_step_hafnia_less_silica_eV": -1.427, "slab_gap_eV": 1.832, "highest_filled_state_shares": {"O": 0.94, "Si": 0.0, "Hf": 0.03, "Ce": 0.02, "Be": 0.01}, "lowest_empty_state_shares": {"O": 0.03, "Si": 0.0, "Hf": 0.0, "Ce": 0.96, "Be": 0.0}, "threshold_shift_V": 0.459, "largest_force_left_eV_per_angstrom": 0.191, "dopants": {"Be": {"effective_coordination_number": 3.59, "oxygen_bond_angstrom": 1.605, "share_of_its_oxygens_on_Si": 0.15, "share_of_its_oxygens_on_Hf": 0.69}, "Ce": {"effective_coordination_number": 4.42, "oxygen_bond_angstrom": 2.199, "share_of_its_oxygens_on_Si": 0.5, "share_of_its_oxygens_on_Hf": 0.44}}, "Si_O_Si_bridges": 43, "oxygens_on_one_Si": 10, "O_O_bonds": 0}, "structure_from_the_learned_potentials": {"cell_angstrom": [10.5, 10.5, 28.0], "elements": "O O O Si O O Si O O Si Si Si O O Si Si O Si O Si O Si Si Si O O Si O Si O O O Si Si O O Si O O Si O O Si O O O O O O O O O O Si O Si Si O O Si O O O O O O O O Si O O O O Hf Hf O O O O O O O O Hf Hf O O Hf O O O Hf O O O O Hf Hf O O O O Hf O Hf O O O Hf O Hf Hf O O O O O Hf Hf Hf O O O Hf Hf O O Hf O Hf O O O Hf O Hf O O O O Hf O Hf O O O Ce Ce Ce O O Ce Be O O O O O O O Be Be O Be", "tags": "01101111001111000100001000001101110101111011110100001100111001111000101021211221222121121211111111222211122221221211122112212211122222112112221111111111111111111111", "positions_angstrom": [[9.99, 1.163, 5.272], [6.546, 1.134, 10.867], [4.985, 3.83, 16.668], [6.334, 0.602, 7.061], [10.168, 8.402, 9.272], [7.526, 5.893, 12.267], [6.852, 4.352, 12.026], [4.005, 5.493, 14.816], [8.33, 4.993, 7.764], [7.31, 4.896, 9.028], [10.135, 2.349, 9.194], [3.94, 7.071, 9.24], [8.767, 10.33, 10.403], [10.13, 3.842, 9.759], [10.016, 8.405, 7.652], [2.273, 7.023, 6.882], [2.165, 5.665, 5.984], [8.35, 6.57, 11.021], [5.89, 4.426, 8.348], [10.462, 2.546, 6.061], [2.137, 4.033, 8.053], [7.879, 7.685, 5.838], [3.27, 1.863, 13.538], [8.198, 4.75, 6.147], [9.816, 9.944, 7.151], [5.176, 10.099, 6.51], [4.969, 8.501, 6.731], [7.59, 0.715, 6.043], [5.79, 0.454, 12.135], [7.481, 6.406, 9.658], [8.616, 7.689, 7.276], [2.154, 1.889, 12.299], [0.205, 4.653, 11.041], [9.651, 9.039, 10.689], [2.608, 6.528, 8.407], [7.257, 4.067, 10.447], [9.007, 10.452, 5.826], [10.489, 3.958, 12.471], [3.18, 2.82, 10.039], [7.651, 0.741, 9.743], [0.333, 9.332, 11.704], [3.49, 7.952, 6.287], [3.548, 9.292, 11.41], [9.952, 1.092, 13.81], [8.55, 1.981, 9.245], [8.502, 8.11, 11.442], [8.546, 9.016, 5.075], [9.86, 6.031, 10.953], [6.987, 0.029, 8.426], [0.841, 7.789, 6.931], [8.214, 6.169, 5.304], [1.482, 3.083, 5.7], [4.122, 5.475, 9.755], [6.857, 0.38, 14.938], [6.249, 7.796, 5.994], [5.566, 3.624, 6.949], [2.838, 4.379, 9.558], [1.268, 6.291, 15.207], [0.786, 1.54, 10.036], [2.477, 4.132, 6.468], [10.492, 2.224, 7.643], [7.69, 3.327, 12.93], [6.817, 0.106, 13.341], [2.941, 0.105, 10.601], [5.136, 9.58, 11.606], [5.664, 2.043, 7.262], [4.088, 3.887, 6.321], [4.992, 8.235, 8.32], [2.29, 1.601, 10.685], [6.736, 4.058, 5.9], [1.759, 4.923, 10.651], [9.41, 3.754, 5.717], [3.784, 0.458, 20.912], [9.016, 0.364, 18.83], [2.372, 5.714, 21.396], [5.338, 7.53, 17.015], [2.579, 9.21, 19.283], [8.993, 2.216, 22.876], [8.995, 9.212, 22.877], [2.409, 5.325, 19.257], [1.257, 0.465, 21.111], [6.508, 3.966, 21.112], [0.935, 9.216, 22.923], [6.633, 5.759, 17.229], [10.289, 0.464, 22.503], [7.519, 9.509, 15.539], [6.982, 5.782, 15.292], [2.373, 9.214, 21.397], [0.418, 3.418, 18.493], [8.994, 5.716, 22.878], [2.736, 7.687, 17.247], [6.288, 2.216, 16.94], [8.363, 2.219, 19.357], [0.483, 3.269, 15.778], [7.787, 5.786, 19.226], [5.33, 4.462, 12.466], [4.053, 7.561, 18.677], [1.363, 2.15, 17.191], [9.036, 7.459, 20.919], [3.743, 9.212, 22.87], [9.037, 0.46, 20.92], [0.934, 2.216, 22.924], [1.287, 9.196, 17.54], [7.829, 9.107, 19.225], [0.738, 5.287, 16.787], [6.509, 0.467, 21.111], [3.783, 3.962, 20.913], [1.255, 3.964, 21.108], [5.036, 7.464, 22.498], [2.505, 0.934, 14.597], [7.624, 9.216, 21.404], [2.371, 2.216, 21.396], [0.11, 7.408, 17.141], [6.182, 2.215, 22.925], [4.981, 5.671, 18.675], [10.326, 9.144, 18.966], [10.406, 5.669, 19.198], [5.036, 0.464, 22.497], [10.289, 3.964, 22.502], [3.799, 0.49, 18.843], [5.058, 2.066, 18.59], [1.258, 7.464, 21.11], [6.51, 7.466, 21.113], [3.914, 3.945, 18.595], [5.036, 3.964, 22.497], [6.183, 5.714, 22.925], [9.31, 5.025, 16.892], [8.935, 4.095, 18.728], [5.326, 7.974, 14.223], [7.623, 2.216, 21.403], [3.741, 2.213, 22.867], [3.743, 5.716, 22.868], [0.936, 5.714, 22.923], [10.288, 7.464, 22.502], [2.858, 9.008, 12.857], [9.288, 7.359, 18.757], [3.785, 7.46, 20.912], [7.371, 0.559, 17.709], [9.523, 7.707, 14.49], [9.034, 3.963, 20.92], [7.624, 5.715, 21.405], [6.183, 9.217, 22.924], [6.683, 9.136, 17.418], [7.853, 7.469, 17.271], [1.22, 8.953, 15.449], [5.074, 9.388, 18.701], [0.958, 10.16, 13.582], [9.41, 3.051, 14.126], [3.525, 7.549, 14.949], [7.566, 1.819, 15.303], [3.645, 3.262, 14.266], [7.549, 7.494, 14.256], [3.729, 4.138, 15.706], [4.638, 1.379, 12.792], [2.57, 0.417, 17.279], [5.505, 0.526, 15.876], [10.488, 0.697, 17.471], [3.486, 7.966, 10.484], [2.577, 2.242, 19.202], [2.599, 3.989, 16.954], [4.423, 4.51, 13.646], [0.294, 7.571, 15.429], [7.267, 3.813, 17.604], [1.007, 4.567, 19.458]]}, "structure_after_r2SCAN": {"cell_angstrom": [10.5, 10.5, 28.0], "elements": "O O O Si O O Si O O Si Si Si O O Si Si O Si O Si O Si Si Si O O Si O Si O O O Si Si O O Si O O Si O O Si O O O O O O O O O O Si O Si Si O O Si O O O O O O O O Si O O O O Hf Hf O O O O O O O O Hf Hf O O Hf O O O Hf O O O O Hf Hf O O O O Hf O Hf O O O Hf O Hf Hf O O O O O Hf Hf Hf O O O Hf Hf O O Hf O Hf O O O Hf O Hf O O O O Hf O Hf O O O Ce Ce Ce O O Ce Be O O O O O O O Be Be O Be", "tags": "01101111001111000100001000001101110101111011110100001100111001111000101021211221222121121211111111222211122221221211122112212211122222112112221111111111111111111111", "positions_angstrom": [[9.99, 1.163, 5.272], [6.552, 1.222, 10.822], [5.532, 3.349, 16.403], [6.334, 0.602, 7.061], [10.156, 8.416, 9.264], [7.855, 5.708, 12.218], [7.155, 4.196, 11.929], [4.724, 5.39, 14.721], [8.33, 4.993, 7.764], [7.31, 4.896, 9.028], [10.251, 2.253, 9.212], [3.965, 7.07, 9.206], [8.584, 10.147, 10.501], [10.29, 3.708, 9.837], [10.016, 8.405, 7.652], [2.273, 7.023, 6.882], [2.165, 5.665, 5.984], [8.481, 6.497, 10.935], [5.89, 4.426, 8.348], [10.462, 2.546, 6.061], [2.137, 4.033, 8.053], [7.879, 7.685, 5.838], [3.405, 1.893, 13.484], [8.198, 4.75, 6.147], [9.816, 9.944, 7.151], [5.176, 10.099, 6.51], [4.969, 8.501, 6.731], [7.59, 0.715, 6.043], [5.907, 0.417, 12.077], [7.44, 6.403, 9.694], [8.616, 7.689, 7.276], [2.306, 1.855, 12.252], [0.345, 4.698, 10.972], [9.691, 9.026, 10.697], [2.608, 6.528, 8.407], [7.487, 3.974, 10.336], [9.007, 10.452, 5.826], [10.643, 4.2, 12.48], [3.269, 2.831, 9.994], [7.659, 0.698, 9.752], [0.427, 9.428, 11.599], [3.49, 7.952, 6.287], [3.716, 9.312, 11.31], [10.296, 1.039, 13.769], [8.701, 1.824, 9.311], [8.714, 7.971, 11.556], [8.546, 9.016, 5.075], [9.98, 6.024, 10.638], [6.987, 0.029, 8.426], [0.841, 7.789, 6.931], [8.214, 6.169, 5.304], [1.482, 3.083, 5.7], [4.195, 5.49, 9.695], [7.298, 0.226, 14.768], [6.249, 7.796, 5.994], [5.566, 3.624, 6.949], [2.92, 4.385, 9.513], [1.982, 6.211, 14.899], [0.936, 1.423, 9.973], [2.477, 4.132, 6.468], [10.492, 2.224, 7.643], [7.978, 3.127, 12.774], [7.006, 0.051, 13.199], [3.139, 0.122, 10.501], [5.318, 9.542, 11.463], [5.664, 2.043, 7.262], [4.088, 3.887, 6.321], [4.992, 8.235, 8.32], [2.426, 1.578, 10.629], [6.736, 4.058, 5.9], [1.895, 4.962, 10.626], [9.41, 3.754, 5.717], [4.639, 0.324, 20.648], [9.881, 0.237, 18.574], [3.226, 5.581, 21.133], [6.269, 7.385, 16.832], [3.432, 9.055, 19.027], [9.847, 2.082, 22.613], [9.849, 9.078, 22.614], [3.253, 5.213, 19.011], [2.111, 0.332, 20.848], [7.362, 3.833, 20.848], [1.789, 9.082, 22.66], [7.603, 5.727, 17.021], [11.143, 0.331, 22.24], [8.168, 9.415, 15.195], [7.849, 5.628, 15.042], [3.227, 9.081, 21.133], [1.193, 3.337, 18.126], [9.848, 5.583, 22.615], [3.631, 7.587, 16.956], [7.049, 2.084, 16.867], [9.156, 2.087, 19.091], [0.982, 3.282, 15.493], [8.616, 5.699, 18.983], [5.614, 4.336, 12.252], [4.923, 7.374, 18.411], [2.128, 1.987, 16.649], [9.89, 7.326, 20.656], [4.597, 9.079, 22.606], [9.891, 0.327, 20.657], [1.788, 2.082, 22.661], [2.155, 9.077, 17.338], [8.677, 9.004, 18.976], [1.417, 5.137, 16.458], [7.363, 0.334, 20.848], [4.638, 3.828, 20.65], [2.11, 3.831, 20.845], [5.89, 7.331, 22.235], [2.63, 1.19, 14.715], [8.479, 9.082, 21.141], [3.225, 2.082, 21.132], [0.974, 7.287, 16.909], [7.036, 2.082, 22.661], [5.82, 5.452, 18.318], [11.176, 9.032, 18.725], [11.237, 5.546, 18.971], [5.89, 0.33, 22.233], [11.143, 3.831, 22.239], [4.637, 0.352, 18.584], [5.926, 1.928, 18.549], [2.112, 7.33, 20.847], [7.364, 7.333, 20.85], [4.662, 3.767, 18.351], [5.89, 3.831, 22.234], [7.037, 5.581, 22.662], [9.952, 5.11, 16.753], [9.753, 3.957, 18.505], [5.989, 7.86, 14.001], [8.477, 2.082, 21.14], [4.596, 2.079, 22.603], [4.597, 5.582, 22.605], [1.79, 5.58, 22.66], [11.143, 7.33, 22.239], [3.087, 9.074, 12.782], [10.139, 7.239, 18.492], [4.64, 7.327, 20.648], [8.309, 0.44, 17.392], [10.349, 7.902, 14.274], [9.888, 3.83, 20.657], [8.478, 5.582, 21.142], [7.037, 9.084, 22.661], [7.48, 9.074, 17.204], [8.746, 7.467, 16.957], [2.052, 8.853, 15.278], [5.912, 9.229, 18.516], [1.08, 9.924, 13.581], [9.712, 3.021, 14.027], [4.14, 7.45, 14.676], [7.946, 1.702, 15.045], [3.913, 3.312, 14.06], [8.235, 7.414, 14.077], [4.36, 4.008, 15.523], [4.733, 1.205, 12.851], [3.377, 0.28, 17.054], [6.165, 0.181, 15.978], [11.291, 0.581, 17.151], [3.529, 7.952, 10.461], [3.402, 2.11, 18.952], [3.238, 3.927, 16.696], [4.804, 4.445, 13.478], [1.08, 7.513, 15.231], [8.043, 3.699, 17.336], [1.836, 4.452, 19.134]]}, "run_times": ["melt and quench of 2 cells with the learned potential PET-MAD, 64 runs (164 atoms): 2,115 to 5,025 s each on 4 vCPUs (AMD EPYC, Intel Xeon).", "r²SCAN relaxation, 128 runs (164 atoms): 393 to 2,494 s each on 16 vCPUs (AMD EPYC, Intel Xeon).", "HSE06 single point, 4 runs (164 atoms): 397 to 763 s each on 16 vCPUs (AMD EPYC)."]}